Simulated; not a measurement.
{"formula": "Ca10Si3O12(SO4)3F2", "space_group": "P-6", "property": "orbital make-up of the electronic states", "method": {"name": "r²SCAN, with Löwdin's projections of the states", "program": "our DFT code", "known_error": "In our tests on 61 crystals, our DFT code and VASP agreed within 0.05 eV on a centre and 1 point on a share nine times in ten, but another choice of orbitals often changes a share by 10 to 60% of itself, and typically moves a centre by 0.1 eV, or by 0.3 for an early metal's d and 0.7 for a metal's p."}, "notes": ["Our DFT code projects the states on free atoms' orbitals, made orthogonal by Löwdin's method, and our own script averages over energy, so counts and shares are approximate.", "A shell's centre is the mean energy of the middle 80% of its filled states, over all its element's atoms, and its marks are the means around their 10% and 90% points. Its count includes its share of the bonds, so a formally empty shell has one too.", "What a shell has below the lowest energy that is counted, as in the 2s bands of N, O and F, is left out, so its count can be short.", "Energies are from the valence-band top, and states are counted down to −12 eV. A shell may have gaps between its marks, so its centre is a mean and needn't be a level. Weight in a distant band can pull a mark far out, and the centre too.", "The shares of the highest filled and the lowest empty state are means over any states that are degenerate with them. Those within 0.3 eV can differ, since a flatter band nearby can outweigh that state.", "The empty d shell of Ca is projected on for the shares, and not for the counts.", "The d shell of Ca is wide enough to take in part of the neighbours' states, so its weight in the filled states can be too high.", "The remaining notes are on the crystal's structure and ground state.", "The gap in r²SCAN is typically 20 to 30% too narrow, by our tests."], "caution": "Some of these results are doubtful; see the notes after them.", "values": {"filled_shells": {"Si 3p": {"electrons_per_atom": 0.9, "centre_eV": -3.38, "lower_mark_eV": -4.2, "upper_mark_eV": -2.2}, "S 3p": {"electrons_per_atom": 1.2, "centre_eV": -7.85, "lower_mark_eV": -8.3, "upper_mark_eV": -6.3}, "O 2p": {"electrons_per_atom": 5.1, "centre_eV": -3.06, "lower_mark_eV": -6.8, "upper_mark_eV": -0.6}, "F 2p": {"electrons_per_atom": 5.8, "centre_eV": -3.44, "lower_mark_eV": -4.2, "upper_mark_eV": -2.6}}, "shares_within_0.3_eV_of_the_valence_band_top_percent": {"O 2p": 95, "Ca 3d": 3, "F 2p": 1, "the rest": 1}, "shares_within_0.3_eV_of_the_conduction_band_bottom_percent": {"Ca 3d": 11, "O 2p": 5, "S 3p": 1, "Si 3p": 1, "the rest": 83}, "shares_of_the_highest_filled_state_percent": {"O 2p": 97, "F 2p": 1, "Ca 3d": 1, "the rest": 1}, "shares_of_the_lowest_empty_state_percent": {"Ca 3d": 7, "O 2p": 3, "the rest": 89}}, "structure": {"cell": {"a": 9.408, "c": 6.916}, "sites": [["Ca", "2g", 0, 0, 0.2243], ["Ca", "2h", "1/3", "2/3", 0.227], ["Ca", "3j", 0.4224, 0.0857, 0], ["Ca", "3k", 0.4308, 0.3462, 0.5], ["Si", "3j", 0.056, 0.6959, 0], ["S", "3k", 0.0433, 0.3003, 0.5], ["O", "3j", 0.1928, 0.1606, 0], ["O", "3j", 0.197, 0.453, 0], ["O", "3k", 0.074, 0.8677, 0.5], ["O", "3k", 0.1623, 0.4779, 0.5], ["O", "6l", 0.0014, 0.5788, 0.1922], ["O", "6l", 0.3153, 0.0644, 0.3288], ["F", "1e", "2/3", "1/3", 0], ["F", "1f", "2/3", "1/3", 0.5]], "relaxed_in": "r²SCAN", "starting_structure": "a calculated one from the Materials Project"}, "ground_state": {"method": "r²SCAN", "program": "our DFT code", "energy_above_hull_meV_per_atom": 11, "magnetic_order": "none"}, "notes_on_the_results": {"notes": ["The rest of the states lies in shells that aren't named, such as most elements' outer s, or in no orbital, as between the atoms. At the conduction-band bottom it is so large that the named shells are a poor description. Most metals' empty p shells aren't projected on, so their neighbours' counts and shares take in part of that weight."]}, "run_times": {"this_property": ["Our DFT code, r²SCAN single point with density of states, 2 runs (42 atoms, 36 k-points, 392-point k-mesh for the density of states): 87 to 94 s each on 16 vCPUs (AMD EPYC).", "Of these, the runs added for the analysis of the shells (methods run: r²SCAN) used 23 vCPU-minutes.", "Of these, the runs added for the analysis of the band edges (methods run: r²SCAN) used 25 vCPU-minutes.", "A calculation may also rest on runs that weren't added for it."]}}